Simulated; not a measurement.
{"formula": "BeAl2O4", "space_group": "Pnma", "property": "relaxed structure and ground state", "method": {"name": "PBE+D3", "program": "dft", "in_general": "The crystal is relaxed with density functional theory in a plane-wave PAW code, using PBE+D3, with spin. That is PBE, a GGA functional, with the D3(BJ) correction for dispersion forces. DFT starts from a learned potential's guess (PET-MAD or PET-OMat) where that lies near the starting structure, and from the starting structure too where the guess goes far. A few collinear magnetic orders are tried wherever a moment survives, and the relaxation keeps the starting symmetry unless such an order lowers it. All this is at 0 K, for perfectly ordered crystals, without zero-point energy, spin–orbit coupling or a Hubbard U."}, "values": {"volume_Å3_per_atom": 8.21, "density_g_per_cm3": 3.67, "formation_energy_eV_per_atom": -3.0, "band_gap_eV": 6.35, "least_direct_gap_eV": 6.35, "magnetic_order": "none"}, "structure": {"cell": {"a": 9.432, "b": 5.491, "c": 4.436}, "sites": [["Be", "4c", 0.0925, 0.25, 0.4323], ["Al", "4a", 0, 0, 0], ["Al", "4c", 0.2725, 0.25, 0.9947], ["O", "4c", 0.0904, 0.25, 0.7858], ["O", "4c", 0.4333, 0.25, 0.2405], ["O", "8d", 0.1635, 0.0158, 0.2568]], "relaxed_in": "PBE+D3", "starting_structure": "a measured one from the Crystallography Open Database", "before_relaxation": {"space_group": "Pnma", "cell": {"a": 9.396, "b": 5.471, "c": 4.424}, "sites": [["Be", "4c", 0.0929, 0.25, 0.4333], ["Al", "4a", 0, 0, 0], ["Al", "4c", 0.2731, 0.25, 0.9949], ["O", "4c", 0.0901, 0.25, 0.7874], ["O", "4c", 0.433, 0.25, 0.2422], ["O", "8d", 0.1631, 0.0154, 0.2568]]}}, "measured": ["Measured at 298 K: a = 9.396 Å, b = 5.471 Å and c = 4.424 Å (Hazen and Finger, Physics and Chemistry of Minerals, 1987; COD 9005861). The relaxed volume is 1.0% larger. In the measured cell, the relaxed fractional coordinates put every atom within 0.01 Å of its measured place."], "notes_on_the_results": {"notes": ["Relaxed BeAl₂O₄: space group Pnma, 28 atoms in the primitive cell, 8.21 Å³ per atom, 3.67 g/cm³", "Neighbours: Be has 4 O (1 at 1.57, 2 at 1.65 and 1 at 1.69 Å) [BeO₄ tetrahedron, angles 98 to 119°]. Al1 has 6 O (2 at 1.87, 2 at 1.90 and 2 at 1.92 Å) [AlO₆ octahedron, angles 83 to 97°]. Al2 has 6 O at 1.87 to 2.02 Å [AlO₆ octahedron, angles 79 to 100°]. O1 has 1 Be at 1.57 Å and 3 Al (2 at 1.87 and 1 at 1.95 Å). O2 has 1 Be at 1.69 Å and 3 Al (1 at 1.87 and 2 at 1.90 Å). O3 has 1 Be at 1.65 Å and 3 Al (1 at 1.90, 1 at 1.92 and 1 at 2.02 Å). The shortest Be–Al distance is 2.51 Å, Al–Al 2.75 Å and Be–Be 3.31 Å.", "Formation energy: −3.000 eV per atom, from hcp Be (space group P6_3/mmc), fcc Al (space group Fm-3m) and O₂ molecules.", "Magnetism: no moments survive from a start with parallel spins.", "Band gap (PBE+D3): 6.35 eV, direct, at Γ."]}, "run_times": {"this_calculation": ["PBE+D3 single point, 2 runs (28 atoms): 21 s (180 k-points) and 37 s (48 k-points, spin-polarised) on 4 vCPUs (Intel Xeon).", "PBE+D3 relaxation (28 atoms, 48 k-points, 5 steps): 54 s on 4 vCPUs (Intel Xeon).", "PBE+D3 single point with band energies (28 atoms, 48 k-points, bands at 86 k-points): 7 s on 16 vCPUs (Intel Xeon).", "PBE+D3 single point with band energies (28 atoms, 48 k-points, bands at 4 k-points): 8 s on 4 vCPUs (Intel Xeon).", "s-dftd3, D3 dispersion energies at several volumes (28 atoms): 1 s on 4 vCPUs (AMD EPYC).", "Together these used 9.9 vCPU-minutes."]}}